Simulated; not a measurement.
{"formula": "HgAl2Se4", "space_group": "Fd-3m", "property": "Seebeck coefficient against doping and temperature", "of": {"carriers": "electrons"}, "method": {"name": "Boltzmann equation at a constant relaxation time, on HSE06's bands with spin–orbit coupling, as our own script fitted them to its levels and r²SCAN's", "program": "The DFT code and BoltzTraP2 26.3.1", "known_error": "In our tests on 16 doped crystals with gaps under 1 eV in r²SCAN, it missed 66 measured coefficients by 20 μV/K in the median, and nine in ten by under 70."}, "notes": ["BoltzTraP2 interpolated the bands from 107 k-points that symmetry leaves distinct, and misses further points near the edges by about 1 meV.", "Each mass is that of one parabolic band with as many electrons and the same conductivity or Seebeck coefficient.", "While one sign of carrier conducts, the coefficient depends on how the relaxation time changes with energy, and not on its length. The second set of values has scattering in proportion to the density of states, which in doped crystals missed measurements by more, nearly always falling short, and sometimes had the wrong sign.", "Doping only moves the Fermi level in the static crystal's bands, which is crude at 10²¹ per cm³. Phonon drag and polarons are left out, and whether the crystal can be so doped or so heated isn't calculated.", "The remaining notes are on the crystal's structure and ground state.", "A real form can lie above another if it is made at high pressure or temperature. DFT can also misrank two forms, as r²SCAN puts rutile above anatase, and hcp Co above bcc.", "With spin–orbit coupling a gap in r²SCAN is usually too narrow, so it needn't be nearer the real one than the gap without."], "caution": "Some of these results are doubtful; see the notes after them.", "values": {"net_doping_per_cm3": [1e+18, 1e+19, 1e+20, 1e+21], "seebeck_coefficient_microvolt_per_K": {"300 K": [-182, -56, null, null], "600 K": [-269, -108, null, null], "900 K": [-328, -155, null, null]}, "seebeck_coefficient_with_scattering_by_density_of_states_microvolt_per_K": {"300 K": [-134, -26, null, null], "600 K": [-211, -58, null, null], "900 K": [-261, -89, null, null]}, "conductivity_over_relaxation_time_1e18_per_ohm_m_s": {"300 K": [0.32, 2.7, null, null], "600 K": [0.29, 2.5, null, null], "900 K": [0.26, 2.4, null, null]}, "undoped_seebeck_coefficient_microvolt_per_K": {"900 K": -520}, "undoped_seebeck_coefficient_with_scattering_by_density_of_states_microvolt_per_K": {"900 K": -642}, "undoped_conductivity_over_relaxation_time_1e18_per_ohm_m_s": {"900 K": 0.0034}, "undoped_carriers_of_each_sign_per_cm3": {"900 K": 1.1e+16}, "fermi_level_above_the_conduction_band_bottom_eV": {"300 K": [0.03, 0.18, null, null], "600 K": [-0.02, 0.17, null, null], "900 K": [-0.09, 0.14, null, null]}, "conductivity_mass_in_electron_masses": {"300 K": [0.089, 0.11, null, null], "600 K": [0.097, 0.11, null, null], "900 K": [0.11, 0.12, null, null]}, "seebeck_mass_in_electron_masses": {"300 K": [0.082, 0.089, null, null], "600 K": [0.086, 0.092, null, null], "900 K": [0.092, 0.099, null, null]}, "highest_power_factor_over_relaxation_time_1e10_W_per_m_K2_s": {"300 K": 1.1, "600 K": 3.6, "900 K": 7.9}, "doping_at_that_power_factor_per_cm3": {"300 K": 2e+18, "600 K": 7e+19, "900 K": 8e+19}, "seebeck_coefficient_at_that_power_factor_microvolt_per_K": {"300 K": -134, "600 K": -54, "900 K": -78}, "with_a_coefficient_of_at_least_100_microvolt_per_K": {"highest_power_factor_over_relaxation_time_1e10_W_per_m_K2_s": {"600 K": 3.0, "900 K": 6.2}, "doping_at_that_power_factor_per_cm3": {"600 K": 6e+18, "900 K": 3e+19}, "seebeck_coefficient_at_that_power_factor_microvolt_per_K": {"600 K": -135, "900 K": -101}}, "gap_of_these_bands_eV": 1.27}, "structure": {"origin_choice": 2, "cell": {"a": 10.89}, "sites": [["Hg", "8a", 0.125, 0.125, 0.125], ["Al", "16d", 0.5, 0.5, 0.5], ["Se", "32e", 0.2642, 0.2642, 0.2642]], "relaxed_in": "r²SCAN", "starting_structure": "a calculated one from the Materials Project"}, "ground_state": {"method": "r²SCAN", "program": "dft", "energy_above_hull_meV_per_atom": 55, "magnetic_order": "none"}, "notes_on_the_results": {"notes": ["The bands are r²SCAN's, corrected by a fit to HSE06's own levels at 33 k-points. Near the edges the fit misses a point that is left out of it by about 2 meV, on average.", "The bands have a gap of 1.27 eV, against a gap of 0.83 eV in r²SCAN with spin–orbit coupling.", "Within 0.3 eV of their bottom, the conduction bands have minima at Γ (one valley).", "The undoped values hang on the gap, and the coefficient above all on the assumption that electrons and holes have the same relaxation time. At 900 K they hold only for a perfect crystal, since a real one's defects can outnumber so few carriers. At 900 K the coefficient can be tens of μV/K off, since the sums count no state over 18 kT from the Fermi level. At 300 and 600 K the gap is too wide for the sums to give them.", "A null Seebeck coefficient at one doping is where the Fermi level would lie over 0.5 eV beyond the gap, which wasn't calculated.", "The highest power factor is sought among the dopings of 10¹⁷ to 10²¹ per cm³ that give the coefficient the carriers' own sign, and leave the Fermi level within 0.5 eV of the gap. At 600 and 900 K it is still rising at one of those limits. At 600 and 900 K its coefficient is under 100 μV/K in size, so the carriers' own conduction of heat would leave a poor thermoelectric.", "The remaining notes are on the crystal's structure and ground state.", "The crystal lies 55 meV per atom above another structure of this formula, a measured one (COD 1537368) in space group I-4.", "Without spin–orbit coupling, a narrow gap in r²SCAN of a compound of Sb, Te, Hg or Tl can be too wide as well as too narrow."]}, "run_times": {"this_property": ["r²SCAN+SOC single point with band energies, 7 runs (14 atoms, 4×4×4 k-mesh): from 10 s (bands at 7 k-points) to 48 s (bands at 49 k-points) on 16 vCPUs (Intel Xeon), summing to 2.7 min.", "Gaussian-process model of a hybrid's correction to the bands, 3 runs: 1 to 2 s each on 4 vCPUs (AMD EPYC), summing to 4 s.", "HSE06+SOC single point with band energies, 4 runs (14 atoms, 16 k-points, light settings): from 51 s to 1.7 min (both of those: bands at 6 k-points) on 32 vCPUs (Intel Xeon), summing to 5.5 min.", "BoltzTraP2, band interpolation and Boltzmann transport (14 atoms, 12 bands, 107 irreducible k-points): 4 s on 4 vCPUs (AMD EPYC).", "BoltzTraP2, band interpolation and search for valleys (14 atoms, 12 bands, 107 irreducible k-points): 4 s on 4 vCPUs (AMD EPYC).", "Together these used 3.7 vCPU-hours."]}}